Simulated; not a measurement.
{"formula": "NaMnF3", "space_group": "R3c", "property": "band gap", "method": {"name": "HSE06, without phonons or spin–orbit coupling", "program": "dft"}, "notes": ["Excitations within a partly filled d shell can absorb light far below this gap.", "Coordinates of k are in the reciprocal axes of the conventional cell.", "The remaining notes are on the crystal's structure and ground state.", "r²SCAN+U can choose the wrong magnetic order, or give one to a crystal that really has none."], "structure": {"cell": {"a": 5.587, "c": 14.459}, "sites": [["Na", "6a", 0, 0, 0], ["Mn", "6a", 0, 0, 0.2147], ["F", "18b", 0.0593, 0.353, 0.2852]], "relaxed_in": "r²SCAN+U (U = 1.7 eV on Mn)", "starting_structure": "a calculated one from the Open Quantum Materials Database"}, "values": {"band_gap_eV": 5.09, "gap_type": "indirect", "valence_top_at": "zone-boundary point k = (0.5, 0, 0.5)", "conduction_bottom_at": "Γ", "least_direct_gap_eV": 5.16, "least_direct_gap_at": "Γ", "sizes_of_the_largest_moments_within_atomic_spheres_μB": {"Mn": 4.25}}, "ground_state": {"method": "r²SCAN+U", "program": "dft", "energy_above_hull_meV_per_atom": 0, "band_gap_eV": 3.96, "magnetic_order": "antiferromagnetic"}, "notes_on_the_results": {"on_the_method": {"known_error": "We have no test on such salts of divalent manganese, and in our tests on ten ionic halides without moments, to which it gave 4 to 6 eV, HSE06 was 1.1 to 2.6 eV narrower than the measured band gap."}}, "run_times": {"this_property": ["HSE06 single point with band energies (10 atoms, 50 k-points, bands at 3 k-points, spin-polarised): 31 s on 16 vCPUs (Intel Xeon)."]}}